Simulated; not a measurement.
{"formula": "Co2RuTa4Se12", "space_group": "C2/m", "property": "Bader charges", "method": {"name": "r²SCAN+rVV10, with Bader's analysis of the density", "program": "our DFT code", "known_error": "In our tests on over 100 crystals, our DFT code's and VASP's mean charges of an element differed by 0.01 e in the median, and by about 0.3 e at most, in perchlorates, where our DFT code's match a calculation with all the electrons."}, "notes": ["Sites are numbered by element in the order of the structure's list, and are given only where an element's atoms differ by 0.05 e or more.", "A Bader charge is not an oxidation state: in a salt it's usually smaller, and in an alloy it also counts how the atoms share the space.", "Our own script averages the atoms' charges, and gives any maximum of the density on a bond between two like atoms of a non-metal or metalloid to those atoms.", "Electrons between the atoms, as in an electride, count as an atom's unless the density has a maximum there.", "The values leave out spin–orbit coupling.", "The remaining notes are on the crystal's structure and ground state.", "The magnetic orders were compared without spin–orbit coupling, which is strong on Ru, and can change which is lowest.", "r²SCAN+rVV10 can give a metal moments that are too large, or that the real one lacks, and can choose the wrong order."], "caution": "The crystal's structure or ground state is in some doubt; see the notes after the results.", "values": {"mean_charges_e": {"Co": 0.24, "Ru": 0.28, "Ta": 1.72, "Se": -0.64}, "charges_of_unlike_sites_e": {"Ta1": 1.76, "Ta2": 1.67, "Se1": -0.64, "Se2": -0.82, "Se3": -0.62, "Se4": -0.46, "Se5": -0.63, "Se6": -0.65}, "mean_basin_volumes_Å3": {"Co": 11.0, "Ru": 18.1, "Ta": 13.0, "Se": 25.8}}, "structure": {"cell": {"a": 13.265, "b": 3.375, "c": 19.212, "beta": 110.72}, "sites": [["Co", "4i", 0.2308, 0, 0.2831], ["Ru", "2a", 0, 0, 0], ["Ta", "4i", 0.255, 0, 0.5947], ["Ta", "4i", 0.3783, 0, 0.8539], ["Se", "4i", 0.0374, 0, 0.8845], ["Se", "4i", 0.1308, 0, 0.4486], ["Se", "4i", 0.194, 0, 0.0722], ["Se", "4i", 0.1869, 0, 0.7638], ["Se", "4i", 0.3811, 0, 0.3955], ["Se", "4i", 0.3998, 0, 0.7222]], "relaxed_in": "r²SCAN+rVV10", "starting_structure": "a calculated one from the Open Quantum Materials Database"}, "ground_state": {"method": "r²SCAN+rVV10", "program": "our DFT code", "energy_above_hull_meV_per_atom": 44, "magnetic_order": "ferromagnetic", "kind_of_order_is_decided_in_this_method": false}, "notes_on_the_results": {"notes": ["The remaining notes are on the crystal's structure and ground state.", "The magnetic order is undecided, since the lowest states are too close to rank with confidence."]}, "run_times": {"this_property": ["Our DFT code, r²SCAN+rVV10 single point with Bader charges (19 atoms, 320 k-points, spin-polarised): 93 s on 16 vCPUs (AMD EPYC)."]}}